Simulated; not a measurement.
{"formula": "PbCuNiF6", "space_group": "C2/c", "property": "Bader charges", "method": {"name": "r²SCAN+U (U = 3 eV on Cu and 2.4 eV on Ni), with Bader's analysis of the density", "program": "our DFT code", "known_error": "In our tests on over 100 crystals, our DFT code's and VASP's mean charges of an element differed by 0.01 e in the median, and by about 0.3 e at most, in perchlorates, where our DFT code's match a calculation with all the electrons."}, "notes": ["A Bader charge is not an oxidation state: in a salt it's usually smaller, and in an alloy it also counts how the atoms share the space.", "Our own script averages the atoms' charges, and gives any maximum of the density on a bond between two like atoms of a non-metal or metalloid to those atoms.", "The values leave out spin–orbit coupling.", "The remaining notes are on the crystal's structure and ground state.", "In our tests on five chlorides and bromides, the gap in r²SCAN with a U was up to 1.5 eV too narrow. We have tested no fluoride, whose gap may be several eV too narrow.", "r²SCAN+U can choose the wrong magnetic order, or give one to a crystal that really has none.", "Where Cu is beyond divalent, the gap and the moments can be false: r²SCAN with a U gave both to LaCuO₃, whose films are paramagnetic metals (Wang et al., arXiv:2504.07369, 2025).", "With a U, an order of the d orbitals can distort a crystal far more than it really does."], "structure": {"cell": {"a": 5.211, "b": 9.317, "c": 10.554, "beta": 91.06}, "sites": [["Pb", "4a", 0, 0, 0], ["Cu", "4e", 0, 0.3331, 0.25], ["Ni", "4e", 0, 0.6666, 0.25], ["F", "8f", 0.1376, 0.4928, 0.6452], ["F", "8f", 0.1886, 0.1847, 0.1389], ["F", "8f", 0.1922, 0.1802, 0.6504]], "relaxed_in": "r²SCAN+U (U = 3 eV on Cu and 2.4 eV on Ni)", "starting_structure": "a calculated one from the Alexandria database"}, "values": {"mean_charges_e": {"Pb": 1.67, "Cu": 1.45, "Ni": 1.49, "F": -0.77}, "mean_basin_volumes_Å3": {"Pb": 22.2, "Cu": 8.8, "Ni": 8.8, "F": 14.6}}, "ground_state": {"method": "r²SCAN+U", "program": "our DFT code", "energy_above_hull_meV_per_atom": 29, "magnetic_order": "antiferromagnetic"}, "notes_on_the_results": {"notes": ["The remaining notes are on the crystal's structure and ground state.", "The crystal's relaxation began in space group P-31c with 18 atoms in the primitive cell, and didn't keep that symmetry."]}, "run_times": {"this_property": ["Our DFT code, r²SCAN+U single point with Bader charges (36 atoms, 72 k-points, spin-polarised): 95 s on 16 vCPUs (Intel Xeon)."]}}